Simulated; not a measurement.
{"formula": "FrRhF6", "space_group": "R-3", "property": "refractive index and optical absorption", "method": {"name": "r²SCAN by independent particles, moved to HSE06's gap, without excitons, local fields, phonons or spin–orbit coupling", "program": "dft", "known_error": "We have no test on magnets, and in our tests on 54 other crystals with direct gaps over 1.2 eV, it missed the refractive index measured below the gap by 3% on average."}, "notes": ["Spin–orbit coupling, which is left out, may change the gap and this spectrum.", "The onsets share the error of HSE06's gap. In our one test on a magnet of a 4d or 5d metal HSE06's gap was about 2 eV wider than the measured one, and in 44 magnetic insulators of 3d metals it missed by 0.7 eV on average.", "The remaining notes are on the crystal's structure and ground state.", "Nearly all the compounds of Fr from which the hull is built are copies of like elements' compounds, so a missing competing phase is likelier than usual.", "The magnetic orders were compared without spin–orbit coupling, which is strong on Rh, and can change which is lowest.", "r²SCAN can choose the wrong magnetic order, or give one to a crystal that really has none."], "caution": "Some of these results are doubtful; see the notes after them.", "values": {"refractive_index_at_long_wavelengths": 1.73, "electronic_permittivity": 2.98, "refractive_index_at_589_nm": 1.74, "refractive_index_at_589_nm_by_polarisation": {"across c": 1.77, "along c": 1.69}, "birefringence_at_long_wavelengths": 0.005, "birefringence_at_589_nm": 0.085, "abbe_number": null, "onset_of_direct_absorption_at_1_per_μm_eV": 2.07, "onset_above_band_gap_eV": 0.01, "onset_of_direct_absorption_at_10_per_μm_eV": 3.21, "direct_absorption_at_589_nm_per_μm": 3.8, "efficiency_of_an_ideal_solar_cell_0.5_μm_thick_by_direct_absorption_percent": 4.5}, "structure": {"cell": {"a": 7.91, "c": 8.081}, "sites": [["Fr", "3a", 0, 0, 0], ["Rh", "3b", 0, 0, 0.5], ["F", "18f", 0.0422, 0.2114, 0.6325]], "relaxed_in": "r²SCAN", "starting_structure": "a guess, made by putting other elements into another crystal's structure, with its cell estimated from like compounds, by learned potentials and a fit to DFT's volumes"}, "ground_state": {"method": "r²SCAN", "program": "dft", "energy_above_hull_meV_per_atom": 0, "magnetic_order": "antiferromagnetic"}, "notes_on_the_results": {"notes": ["Every transition is moved up by 1.66 eV, which makes the least direct gap 2.07 eV, as in HSE06. That is also its band gap, to within 0.02 eV.", "The transition across r²SCAN's least direct gap is forbidden or nearly so: its Kane energy 2|p|²/m is under 0.01 eV. No transition at that point up to 3.0 eV higher has a mean Kane energy of 1 eV.", "Up to 9 eV, the mean ε₂, smoothed by 0.1 eV, has 6 peaks, of which the lowest in energy and the most prominent are 0.12 at 2.7 eV, 7.5 at 4.6 eV, 4.4 at 7.5 eV and 5.2 at 8.7 eV.", "Light of 589 nm lies above the direct gap, so the index there is the real part of a complex one, which we haven't tested and which can change fast with the wavelength. The mean index rises by 0.0469 from 656 to 486 nm, for an Abbe number of 15.4, which doesn't count, since the crystal absorbs at or near those wavelengths.", "Sunlight (AM1.5G) offers 13.2 mA/cm² above the band gap of 2.06 eV, of which a film 500 nm thick on a mirror, with no reflection at its front, absorbs 2.8. With only the radiative loss of a perfect absorber with that gap, a film's efficiency would be 4.5%. That is as uncertain as the absorption near the edge.", "The shift exceeds the gap that it corrects, so the strength of the absorption near the edge is uncertain. Where that absorption is strong, the index is uncertain too, even at long wavelengths. In a magnet one shift for all transitions is crude, and those within an ion's own shell, which colour many such crystals, are missing.", "The remaining notes are on the crystal's structure and ground state.", "Without a U, the gap in r²SCAN of a compound with moments on an open d shell can be several times too narrow."]}, "run_times": {"this_property": ["HSE06 single point with band energies (16 atoms, 3×3×3 k-mesh, bands at 3 k-points, spin-polarised): 24 s on 32 vCPUs (AMD EPYC).", "r²SCAN single point with independent-particle optics, 2 runs (16 atoms, 162 k-points, spin-polarised): 23 s (1 k-point for the optics, 30 empty bands) and 5.5 min (68 empty bands, k·p interpolation between the k-points) on 16 vCPUs.", "Together these used 1.8 vCPU-hours."]}}